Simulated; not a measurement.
{"material": "amorphous Ge₂₈Sb₁₉Te₂₈Se₂₅", "nominal_atomic_percent": {"Ge": 28.0, "Sb": 19.0, "Se": 25.0, "Te": 28.0}, "how_its_cells_were_made": "A learned potential (a NEP) cooled 6 melts of about 100 atoms (starting temperature 1200 K) at 0.7 K/ps, under 0.3 GPa, and another, PET-MAD, annealed them. VASP, in r²SCAN+rVV10 without spin, then relaxed each glass's atoms and volume at 0 K. The melts were cooled under a load, which was chosen to bring six trial glasses near their measured densities. So fast a quench leaves more disorder than a real glass has, and the composition may really crystallise or unmix.", "cell": "Number 2 of 6. One cell's values scatter about the glass's.", "atoms_in_the_cell": {"Ge": 29, "Sb": 20, "Se": 26, "Te": 29}, "structure": {"method": "A learned potential's quench, last relaxed in r²SCAN+rVV10 by our DFT code.", "cubic_cell_side_angstrom": 14.692, "positions_angstrom": {"Ge": [[14.6, 12.18, 13.07], [0.75, 5.66, 11.14], [2.93, 7.5, 2.95], [2.2, 12.68, 12.21], [10.47, 9.73, 6.7], [12.1, 2.48, 3.91], [13.73, 11.0, 2.2], [7.2, 3.97, 2.47], [13.41, 8.65, 2.9], [9.23, 5.65, 7.72], [0.87, 12.79, 6.06], [5.12, 10.67, 12.93], [9.94, 7.78, 10.48], [6.06, 9.78, 2.53], [0.47, 12.51, 3.58], [12.52, 6.22, 5.65], [6.87, 5.92, 10.54], [12.99, 4.11, 7.2], [1.16, 8.69, 13.77], [10.58, 13.38, 5.62], [10.87, 14.0, 2.17], [3.7, 7.52, 10.53], [0.39, 0.88, 0.54], [8.99, 11.12, 9.25], [10.89, 9.13, 2.47], [12.8, 12.14, 8.29], [3.77, 11.33, 4.71], [7.35, 11.33, 14.16], [0.81, 4.27, 14.48]], "Sb": [[13.89, 14.51, 7.29], [0.34, 4.6, 3.37], [3.85, 3.3, 10.8], [8.53, 3.01, 9.59], [14.36, 1.66, 11.14], [13.48, 8.38, 12.23], [4.06, 9.1, 6.19], [5.95, 0.94, 0.04], [8.75, 14.01, 12.01], [7.81, 3.13, 13.88], [8.06, 0.98, 4.19], [3.47, 11.86, 8.87], [6.79, 7.06, 14.18], [4.38, 14.39, 12.13], [9.64, 0.56, 7.99], [14.05, 8.43, 5.47], [4.45, 4.86, 5.28], [5.82, 2.07, 7.66], [10.71, 5.72, 0.33], [10.93, 3.43, 11.15]], "Se": [[5.86, 8.0, 11.67], [10.61, 13.13, 9.43], [0.61, 10.87, 0.26], [13.82, 4.88, 12.69], [12.37, 1.84, 9.49], [7.93, 7.51, 8.9], [12.48, 5.34, 3.35], [5.53, 11.95, 3.28], [6.89, 2.22, 11.51], [12.37, 14.42, 4.15], [13.2, 10.9, 11.62], [5.57, 4.83, 13.96], [4.08, 1.06, 9.43], [0.18, 7.59, 9.96], [8.53, 11.02, 6.72], [13.75, 2.82, 1.0], [3.25, 13.38, 5.85], [12.1, 11.27, 5.76], [8.98, 13.16, 3.65], [2.01, 10.63, 3.32], [8.14, 10.28, 1.51], [11.1, 9.6, 9.0], [11.52, 11.52, 1.52], [7.85, 13.83, 14.55], [2.73, 6.08, 12.38], [5.34, 10.23, 8.13]], "Te": [[11.22, 8.42, 14.58], [7.21, 4.16, 5.24], [14.59, 2.63, 5.33], [10.06, 7.37, 5.57], [3.81, 4.93, 2.54], [1.16, 10.65, 7.59], [2.5, 10.29, 11.11], [6.05, 12.5, 10.92], [4.5, 8.73, 0.68], [13.24, 14.2, 13.96], [6.23, 8.15, 4.57], [0.48, 7.3, 1.38], [10.35, 1.44, 13.23], [1.24, 3.63, 9.51], [9.48, 2.37, 2.2], [9.18, 5.68, 12.59], [0.61, 14.07, 9.75], [8.55, 6.36, 2.07], [5.56, 0.97, 2.82], [3.61, 2.23, 5.91], [9.64, 11.41, 12.83], [10.68, 3.13, 6.16], [7.06, 14.22, 7.22], [1.39, 6.51, 5.35], [4.75, 5.17, 8.87], [11.51, 5.9, 9.23], [1.73, 14.59, 2.54], [3.77, 12.59, 14.41], [2.2, 1.9, 13.66]]}}, "density": {"method": "The volume that VASP's r²SCAN+rVV10 gave after the learned potential's quench.", "known_error": "It was about 4% under the measured density in 32 chalcogenide glasses and films.", "g_per_cm3": 5.39}, "thermal_conductivity": {"method": "Calculated by the harmonic theory of Allen and Feldman, in r²SCAN+rVV10 without spin, by our plane-wave PAW DFT code. That relaxed the cell's atoms again at its volume, to 0.003 eV/Å, and found its force constants by perturbation theory, at 300 eV and Γ. They were interpolated to 4×4×4 wavevectors, with the long-ranged forces of the Born charges. A mode's diffusivity sums its couplings to the others by the heat flux, and we gave that sum's delta function a Gaussian's standard deviation of 0.31 meV, which is four spacings of the lower half of the modes. The modes have Bose–Einstein statistics, and the structure is frozen at every temperature. Anharmonicity, the long free paths of sound waves, any electrons' heat and a film's interfaces are left out.", "known_error": "It usually reads low, and it failed its check on changes. For about 35 chalcogenide glasses and films at room temperature, it gave a median of about 0.75 of the measured value, and 0.6 to 1.15 for eight in ten. Most bulk selenides read about 0.7, as did Ge₂Sb₂Te₅, the best-measured film, while one laboratory's films and two Te-rich glasses mostly read high. It followed the changes among bulk Ge–Ga–Se glasses, but among like tellurides it did worse than assuming none. Other temperatures are unchecked, and many such glasses soften or crystallise below 600 K.", "at_300_k_w_per_m_k": 0.171, "along_x_y_and_z_at_300_k_w_per_m_k": [0.168, 0.192, 0.154], "by_temperature_w_per_m_k": {"100 K": 0.157, "150 K": 0.166, "200 K": 0.169, "250 K": 0.17, "300 K": 0.171, "400 K": 0.172, "500 K": 0.173, "600 K": 0.173}}, "dielectric_response": {"method": "Perturbation theory in r²SCAN+rVV10 by our DFT code, on one shifted k-point, with the ions' part from the harmonic modes at Γ. One soft mode can dominate that part in a cell.", "known_error": "These weren't checked against measurements, and defect levels in a quenched cell's gap can inflate them. In 99 chalcogenide cells the electronic constant was a median 6% above that of a method in VASP, and the static one 9%. In this cell, the program warned that the k-points may be too few for this response.", "electronic_dielectric_constant": 16.2, "static_dielectric_constant": 33.6, "mean_born_charges_e": {"Ge": 2.26, "Sb": 2.66, "Se": -2.35, "Te": -1.98}}, "run_times": ["r²SCAN+rVV10 relaxation, perturbation theory with a field and Allen–Feldman sums in our DFT code (104 atoms): 2,792 s on 16 vCPUs (AMD EPYC)."]}